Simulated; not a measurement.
{"step": "SiH3N(C(CH3)(NCH3))(CH3)* → SiH2N(C(CH3)(NCH3))(CH3)* + H*", "face": "ScSi(010)", "about": "Part of a network of reactions for the thermal atomic layer deposition of ScSi on itself. The slab was cut from the crystal at rev-vdW-DF2's lattice (a = 3.975, b = 9.870, c = 3.658 Å), and is 7.6 Å thick, with its lowest 50% of atoms held and Sc and Si outermost. In rev-vdW-DF2 it had the lowest surface energy of 26 endings of 9 low-index faces that aren't polar, each in its smallest cell, at chemical potentials midway between those of the film's equilibria with its two neighbouring solids. In rev-vdW-DF2's tests of this slab with Cl, CO and an adatom, a finer k-mesh than the energies' moved an energy of adsorption by up to 0.01 eV (0.6%), a wider cell (where the site was the same) by 0.007 eV (0.3%), and more held layers by 0.02 eV (1.1%), where the percentages are of those energies' mean size. Its low work function can bring the program's warning of density in the vacuum, but 7.5 Å more vacuum moved the energies of HN(CH₃)₂, CH₃ and Br by at most 0.001 eV (0.1% of their binding).", "method": "Plane-wave PAW DFT in our DFT code. rev-vdW-DF2 made the structures and vibrations, from starts that learned potentials proposed, and r²SCAN+rVV10, optB88-vdW and RPBE are single points on those structures. optB88-vdW is close kin to rev-vdW-DF2, so their agreement shows little, and RPBE has no dispersion, so it binds large fragments too weakly. A star marks what is adsorbed. Each fragment is alone in its cell on a clean face, where a film that grows is crowded and rough. Energies are electronic, with no zero-point energy unless they say so. The slab is Sc32Si32, with its lowest 32 atoms held, in a cell of 1.16 nm² by 27.5 Å, with a dipole correction. Its k-mesh is 2×2 shifted for structures and 3×3 for energies, which are extrapolated from a Gaussian smearing of 0.2 eV. Each energy had a search for lower electronic states. rev-vdW-DF2's also tested for a magnet, and the other methods have spin only where it found one. Wavenumbers are with the slab held still, so by the reduced mass the stretch of a bond to one of its atoms is too low, by up to about half where that atom is much the lighter. Reactants and products are each at their lowest found, and apart, from runs that aren't among those timed here. For a metal complex that any cycle doses, a whole silane, H2, O2, O3 and N2O, that is only among the forms in which it lands from the gas. Free molecules and solids were relaxed in rev-vdW-DF2 too, in cells and meshes of their own, and each method has one cutoff for them and the slab. Atoms count as bonded within 1.22 times the sum of their covalent radii plus 0.1 Å, and hollows of different stacking aren't told apart.", "search": "The learned potential PET-MAD began 18 scans and 40 guesses with the bonds half made, and refined the lowest, which it also tried at 24 other places. Another learned potential climbed from 32 copies of the lowest tops. DFT tried 3 of the lowest paths, and a lower one may exist. Moves between sites and conformers are taken to be faster than the step. One calculator jumped between all these structures, which is the likely cause of any warning on its trajectory's energy.", "known_errors": ["Against 15 barriers of small molecules on Ru, Rh, Ir and NiAl, derived from measurements (three are those of functionals that match molecular beams, one of them RPBE), the mean absolute error was 0.41 eV (46% of the mean size) in rev-vdW-DF2, 0.50 (55%) in r²SCAN+rVV10, 0.35 (39%) in optB88-vdW and 0.16 (18%) in RPBE. On average rev-vdW-DF2 put the 7 from the gas 0.56 eV (77%) too low, the 5 splittings on the surface 0.29 eV (31%) too low and the 3 recombinations 0.28 eV (22%) too high. In rev-vdW-DF2, 29 differences between them of over 0.2 eV (0.87 on average) were 58% off, and 86% had the right sign. So rev-vdW-DF2 missed our pass mark (0.2 eV and 25%, with differences under 50% off and 85% right in sign). RPBE met it. Trends between faces are barely tested. No measured case had a halogen, a precursor or a large ligand, or was on Mo or a silicide.", "A random 162 steps were searched again on PET-MAD alone, about three times as hard and from another seed. In rev-vdW-DF2 its top was over 0.1 eV lower (about 14% of a typical barrier) in 24, and that much higher in 11. Only 10 of the lower ones were converged saddles that lead to the products, and those were at most 0.5 eV lower.", "As a test of the program alone, VASP made r²SCAN+rVV10 single points on the same structures for 1099 steps of smaller fragments without spin. Its barriers differed from our DFT code's by a mean 0.004 eV (0.6% of their mean size), and by at most 0.03."], "outcome": "The top is a saddle that was converged on DFT's forces, with a negative curvature along its mode. DFT relaxations from its two sides gave the structures before and after it. Those could stop at 0.05 eV/Å, so either may be a shelf and no true minimum.", "top_above_the_reactants_eV": {"rev-vdW-DF2": 0.32, "r²SCAN+rVV10": 0.37, "optB88-vdW": 0.29, "RPBE": 0.31, "range": "0.08 eV, 25% of their mean size (0.08 eV without RPBE)"}, "top_above_the_free_molecule_eV": {"rev-vdW-DF2": -2.04, "r²SCAN+rVV10": -2.12, "optB88-vdW": -2.17, "RPBE": -0.56, "range": "1.61 eV, 93% of their mean size (0.13 eV without RPBE)", "signs": "agree"}, "reaction_energy_eV": {"rev-vdW-DF2": -0.17, "r²SCAN+rVV10": -0.12, "optB88-vdW": -0.2, "RPBE": -0.25, "range": "0.13 eV, 70% of their mean size (0.08 eV without RPBE)", "signs": "agree"}, "rates": {"about": "By transition-state theory, at kT/h over the highest in free energy of the top and the two sides, with no tunnelling, diffusion or count of equivalent paths. Where two fragments meet, a constant is per site, and is to be multiplied by both coverages. The adsorbate's atoms vibrate harmonically on a rigid slab, with imaginary modes and those under 50 cm⁻¹ raised to that, which understates the entropy of what is loosely bound.", "°C": [200, 300, 400], "forward": {"rev-vdW-DF2_zero_point_change_to_the_top_eV": -0.08, "rev-vdW-DF2_prefactor_over_the_top_at_300_°C_per_s": "1.6e+13", "log10_rate_constant_per_s": {"rev-vdW-DF2": [10.5, 11.1, 11.5], "r²SCAN+rVV10": [10.0, 10.6, 11.1], "optB88-vdW": [10.9, 11.3, 11.7], "RPBE": [10.6, 11.1, 11.5], "range": [0.9, 0.7, 0.6], "range_without_RPBE": [0.9, 0.7, 0.6]}}, "backward": {"rev-vdW-DF2_zero_point_change_to_the_top_eV": -0.01, "rev-vdW-DF2_prefactor_over_the_top_at_300_°C_per_s": "2.4e+12", "log10_rate_constant_per_s": {"rev-vdW-DF2": [7.2, 8.1, 8.8], "r²SCAN+rVV10": [7.2, 8.1, 8.7], "optB88-vdW": [7.2, 8.1, 8.8], "RPBE": [6.4, 7.5, 8.2], "range": [0.8, 0.6, 0.6], "range_without_RPBE": [0.0, 0.0, 0.1]}}, "from_the_gas": {"about": "Of an ideal gas that is trapped at every collision, and then either leaves or takes this step, on 15 sites a nm².", "collisions_per_site_and_s_at_10_Pa": [7500.0, 6800.0, 6300.0], "log10_chance_per_collision": {"rev-vdW-DF2": [0.0, 0.0, 0.0], "r²SCAN+rVV10": [0.0, 0.0, 0.0], "optB88-vdW": [0.0, 0.0, 0.0], "RPBE": [-0.4, -1.4, -2.1], "range": [0.4, 1.4, 2.1], "range_without_RPBE": [0.0, 0.0, 0.0]}}}, "in_rev-vdW-DF2": {"apart": {"SiH3N(C(CH3)(NCH3))(CH3)*": "N to 1 Sc; Si to 2 Sc; H to 1 Sc (×2)", "SiH2N(C(CH3)(NCH3))(CH3)*": "N to 1 Sc (×2); Si to 2 Sc and 1 Si; H to 1 Sc", "H*": "H to 2 Sc"}, "along_the_path": {"before": {"eV_against_the_top_on_the_structures_mesh": -0.33, "parting_Si16–H17_Å": 1.69, "bonded": "N to 1 Sc; Si to 2 Sc; H to 1 Sc (×2)"}, "top": {"eV_against_the_top_on_the_structures_mesh": 0.0, "parting_Si16–H17_Å": 2.6, "bonded": "N to 1 Sc; Si to 2 Sc; H to 1 Sc (×2)"}, "after": {"eV_against_the_top_on_the_structures_mesh": -0.41, "parting_Si16–H17_Å": 3.63, "bonded": "N to 1 Sc; Si to 2 Sc; H to 2 Sc; H to 1 Sc"}}, "at_the_top": {"bonds_to_the_slab_Å": {"N5–Sc(s)": [2.29], "Si16–Sc(s)": [2.75, 2.92], "H17–Sc(s)": [1.95], "H19–Sc(s)": [2.06]}, "own_bonds_Å": {"C1–N5": 1.47, "N5–C6": 1.32, "C6–C7": 1.51, "C6–N11": 1.37, "N11–C12": 1.46, "N11–Si16": 1.86, "Si16–H18": 1.51, "Si16–H19": 1.59}, "bader_charge_e": -1.33, "bader_charges_e": {"C1": 0.29, "N5": -1.19, "C6": 0.99, "C7": 0.01, "N11": -1.35, "C12": 0.28, "Si16": 1.5}, "work_function_eV": {"clean": 2.93, "with_it": 3.09}, "d_band_centre_of_the_bonded_atoms_when_clean_eV": 1.38, "largest_move_of_a_slab_atom_Å": 0.2, "wavenumbers_cm-1": "400i 55 70 81 116 150 160 186 193 217 230 274 281 296 354 372 412 431 482 543 587 644 717 794 822 957 1007 1032 1048 1064 1076 1122 1165 1177 1195 1314 1341 1368 1377 1415 1418 1425 1437 1446 1467 1499 1644 2014 2763 2852 2883 2934 2938 2941 2986 2994 3065", "structure_Å": "C1 0.00 0.00 2.98; H2 0.83 -0.48 2.44; H3 0.13 -0.22 4.05; H4 0.10 1.10 2.85; N5 -1.28 -0.52 2.47; C6 -2.38 -0.06 3.05; C7 -2.34 1.11 3.98; H8 -1.90 2.00 3.51; H9 -3.35 1.36 4.35; H10 -1.71 0.85 4.85; N11 -3.59 -0.67 2.87; C12 -3.59 -2.11 2.59; H13 -4.56 -2.39 2.13; H14 -3.50 -2.67 3.53; H15 -2.72 -2.41 1.96; Si16 -5.03 0.35 2.28; H17 -6.85 -1.45 1.87; H18 -5.69 0.82 3.56; H19 -4.15 1.67 2.11; Sc(s) -1.09 -0.66 0.19; Sc(s) -4.04 1.99 0.08; Sc(s) -6.44 -0.65 0.14"}}, "doubts": ["Some of these results are doubtful; see the notes after them."], "notes_on_the_results": {"doubts": ["On PET-MAD the molecule broke as it landed in 63 of 112 tries, so it probably also has a faster way to split than this one."]}, "run_times": ["a search for a fragment's poses with the learned potential PET-MAD (83 atoms): 1,528 s on 16 vCPUs (AMD EPYC).", "a search for a step's saddles with the learned potential PET-MAD (83 atoms): 603 s on 16 vCPUs (AMD EPYC).", "rev-vdW-DF2 search for a saddle and its ends in our DFT code, with the learned potential PET-MAD choosing the steps (83 atoms): 3,481 s on 16 vCPUs (Intel Xeon).", "rev-vdW-DF2 relaxation of a slab in our DFT code (64 atoms): 66 s on 16 vCPUs (Intel Xeon).", "rev-vdW-DF2 single point on a slab in our DFT code, with a search for lower electronic states, 3 runs (64 to 83 atoms): 44 to 457 s each on 16 vCPUs (AMD EPYC, Intel Xeon).", "r²SCAN+rVV10 single point on a slab in our DFT code, with a search for lower electronic states, 2 runs (64 to 83 atoms): 157 to 309 s each on 16 vCPUs (Intel Xeon).", "optB88-vdW single point on a slab in our DFT code, with a search for lower electronic states, 2 runs (64 to 83 atoms): 57 to 85 s each on 16 vCPUs (Intel Xeon).", "RPBE single point on a slab in our DFT code, with a search for lower electronic states, 2 runs (64 to 83 atoms): 38 to 62 s each on 16 vCPUs (AMD EPYC).", "searches for saddles and their ends with a learned potential, and not DFT (83 atoms): 41 s on one shared H100.", "rev-vdW-DF2 force constants of an adsorbate by finite differences in our DFT code, 4 runs (83 atoms): 243 to 973 s each on 16 vCPUs (AMD EPYC, Intel Xeon)."]}